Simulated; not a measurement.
{"formula": "KPb2YI8", "space_group": "P2/m", "property": "orbital make-up of the electronic states", "method": {"name": "r²SCAN+rVV10, with Löwdin's projections of the states", "program": "our DFT code", "known_error": "In our tests on 61 crystals, our DFT code and VASP agreed within 0.05 eV on a centre and 1 point on a share nine times in ten, but another choice of orbitals often changes a share by 10 to 60% of itself, and typically moves a centre by 0.1 eV, or by 0.3 for an early metal's d and 0.7 for a metal's p."}, "notes": ["Our DFT code projects the states on free atoms' orbitals, made orthogonal by Löwdin's method, and our own script averages over energy, so counts and shares are approximate.", "A shell's centre is the mean energy of the middle 80% of its filled states, over all its element's atoms, and its marks are the means around their 10% and 90% points. Its count includes its share of the bonds, so a formally empty shell has one too.", "Energies are from the valence-band top, and states are counted down to −17 eV. A shell may have gaps between its marks, so its centre is a mean and needn't be a level. Weight in a distant band can pull a mark far out, and the centre too.", "The shares of the highest filled and the lowest empty state are means over any states that are degenerate with them. Those within 0.3 eV can differ, since a flatter band nearby can outweigh that state.", "The rest of the states lies in shells that aren't named, such as most elements' outer s, or in no orbital, as between the atoms. Most metals' empty p shells aren't projected on, so their neighbours' counts and shares take in part of that weight.", "The d shell of Y is wide enough to take in part of the neighbours' states, so its weight in the filled states can be too high.", "These states are calculated without spin–orbit coupling, which would split I 5p and Pb 6p.", "The remaining notes are on the crystal's structure and ground state.", "The gap of a halide in r²SCAN+rVV10 is typically 25 to 35% too narrow, by our tests.", "With spin–orbit coupling a gap in r²SCAN+rVV10 is usually too narrow, so it needn't be nearer the real one than the gap without."], "values": {"filled_shells": {"K 3p": {"electrons_per_atom": 6.0, "centre_eV": -12.69, "lower_mark_eV": -12.7, "upper_mark_eV": -12.3}, "Pb 6s": {"electrons_per_atom": 2.0, "centre_eV": -6.9, "lower_mark_eV": -8.6, "upper_mark_eV": -1.7}, "Pb 6p": {"electrons_per_atom": 1.5, "centre_eV": null, "lower_mark_eV": null, "upper_mark_eV": -1.4}, "Y 4d": {"electrons_per_atom": 1.8, "centre_eV": null, "lower_mark_eV": null, "upper_mark_eV": -0.9}, "I 5p": {"electrons_per_atom": 5.4, "centre_eV": -1.34, "lower_mark_eV": -2.6, "upper_mark_eV": -0.4}}, "shares_within_0.3_eV_of_the_valence_band_top_percent": {"I 5p": 91, "Pb 6s": 7, "the rest": 1}, "shares_within_0.3_eV_of_the_conduction_band_bottom_percent": {"Y 4d": 43, "Pb 6p": 41, "I 5p": 7, "the rest": 9}, "shares_of_the_highest_filled_state_percent": {"I 5p": 88, "Pb 6s": 11}, "shares_of_the_lowest_empty_state_percent": {"Y 4d": 48, "Pb 6p": 41, "I 5p": 2, "the rest": 10}}, "structure": {"cell": {"a": 7.201, "b": 9.476, "c": 7.709, "beta": 90.81}, "sites": [["K", "1a", 0, 0, 0], ["Pb", "2l", 0.5, 0.25, 0.5], ["Y", "1b", 0, 0.5, 0], ["I", "2m", 0.256, 0, 0.6356], ["I", "2n", 0.228, 0.5, 0.6675], ["I", "4o", 0.2543, 0.2756, 0.1475]], "relaxed_in": "r²SCAN+rVV10", "starting_structure": "a calculated one from the Alexandria database"}, "ground_state": {"method": "r²SCAN+rVV10", "program": "our DFT code", "energy_above_hull_meV_per_atom": 55, "magnetic_order": "none"}, "notes_on_the_results": {"notes": ["Part of Pb 6p lies far down, among the s bands, which pull its lower mark down to −11.1 eV, and can pull its centre too, which comes out at −3.17 eV, so neither is given as a value.", "Part of Y 4d lies far down, among the s bands, which pull its lower mark down to −9.8 eV, and can pull its centre too, which comes out at −2.45 eV, so neither is given as a value.", "The highest energy at which K 3p holds most of the states is −12.65 eV, and the next band begins 0.45 eV above that."]}, "run_times": {"this_property": ["Our DFT code, r²SCAN+rVV10 single point with density of states (12 atoms, 48 k-points, 384-point k-mesh for the density of states): 24 s on 16 vCPUs (AMD EPYC)."]}}